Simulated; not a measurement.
{"formula": "CuZnCl3", "space_group": "C2/m", "property": "refractive index and optical absorption", "method": {"name": "r²SCAN+rVV10 by independent particles, moved to HSE06's gap, without excitons, local fields, phonons or spin–orbit coupling", "program": "dft", "known_error": "In our tests on 54 crystals with direct gaps over 1.2 eV, it missed the refractive index measured below the gap by 3% on average, while Abbe numbers were about a quarter too high, and absorption near the edge was often only half the measured."}, "notes": ["Local fields would lower the index and the absorption most for light polarised perpendicular to its layers. In our tests on four layered semiconductors, that index less the one within the layers was 0.2 to 0.6 too high, so a large birefringence may be half the real one, and a small one many times too small or of the wrong sign.", "The onsets share the error of HSE06's gap. In our tests on 80 compounds of Cu or Ag, HSE06 missed the measured gap by 0.35 eV on average, and was usually too narrow.", "The remaining notes are on the crystal's structure and ground state.", "r²SCAN binds monovalent Cu in halides too weakly against divalent Cu and the metal, by 0.3 to 0.5 eV for each Cu atom in our tests against measurement. So it makes the real CuCl, CuBr and CuI unstable, and halides with less Cu too stable.", "r²SCAN+rVV10 puts Cu's and Ag's filled d levels too high, so such a compound's gap is typically 1 to 2 eV too narrow, and can close."], "values": {"refractive_index_at_long_wavelengths": 1.82, "electronic_permittivity": 3.33, "refractive_index_at_589_nm": 1.86, "refractive_index_at_589_nm_by_polarisation": {"at 28° from c": 1.82, "at 34° from a": 1.88, "along b": 1.88}, "birefringence_at_long_wavelengths": 0.057, "birefringence_at_589_nm": 0.065, "abbe_number": 33, "onset_of_direct_absorption_at_1_per_μm_eV": 3.62, "onset_above_band_gap_eV": 0.32, "onset_of_direct_absorption_at_10_per_μm_eV": 5.43, "direct_absorption_at_589_nm_per_μm": 0, "efficiency_of_an_ideal_solar_cell_0.5_μm_thick_by_direct_absorption_percent": 0.9}, "structure": {"cell": {"a": 12.386, "b": 3.682, "c": 9.845, "beta": 95.9}, "sites": [["Cu", "4i", 0.1857, 0, 0.326], ["Zn", "4i", 0.4175, 0, 0.2109], ["Cl", "4i", 0.1353, 0, 0.9149], ["Cl", "4i", 0.3562, 0, 0.4178], ["Cl", "4i", 0.3958, 0, 0.7701]], "relaxed_in": "r²SCAN+rVV10", "starting_structure": "a calculated one from the Alexandria database"}, "ground_state": {"method": "r²SCAN+rVV10", "program": "dft", "energy_above_hull_meV_per_atom": 60, "magnetic_order": "none"}, "notes_on_the_results": {"notes": ["Every transition is moved up by 1.44 eV, which makes the least direct gap 3.35 eV, as in HSE06. The band gap in HSE06 is 3.29 eV, and without phonons nothing is absorbed between the two.", "The transition across r²SCAN+rVV10's least direct gap, at Γ, is forbidden or nearly so: its Kane energy 2|p|²/m is under 0.01 eV. The first transition at that point whose mean Kane energy is 1 eV or more lies 2.68 eV higher.", "Some polarisation reaches 1 per μm at 3.45 eV, and at 4.37 eV all of them do, a spread of 0.92 eV. The first polarisation lies along b and the last at 20° from c, 90° apart."]}, "run_times": {"this_property": ["HSE06 single point (10 atoms, 48 k-points): 20 s on 16 vCPUs (Intel Xeon).", "r²SCAN+rVV10 single point with independent-particle optics (10 atoms, 96 k-points, 48-point k-mesh for the optics, 95 bands, k·p interpolation between the k-points): 73 s on 4 vCPUs (Intel Xeon).", "r²SCAN+rVV10 single point with independent-particle optics (10 atoms, 96 k-points, 1 k-point for the optics, 18 empty bands): 46 s on 4 vCPUs (Intel Xeon).", "Together these used 13 vCPU-minutes."]}}